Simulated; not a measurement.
{"formula": "LaScRuO6", "space_group": "P312", "property": "Mössbauer parameters", "of": {"nucleus": "99Ru"}, "method": {"name": "r²SCAN", "program": "dft", "known_error": "In our tests its isomer shifts missed 11 measured ones by 0.06 mm/s on average, of a range of 1.9."}, "notes": ["The parameters are for atoms at rest. Velocities are for the γ ray of 89.4 keV. The coupling is eQVzz, for the excited level's tabulated quadrupole moment Q of +231 mb (Stone, IAEA, INDC(NDS)-0833, 2021).", "The hyperfine field rests on the calculated magnetic order, leaves out its orbital and dipolar parts, which can be as large, and isn't given as a value. In our tests on two oxides, with parallel spins, it was 0.9 and 2.9 times the measured one.", "The isomer shift is against Ru metal, from the density at the nucleus by a straight line that is fitted to the measured shifts of 11 sites. Four of those are complex ions, which we calculated in salts of our own choice. We haven't compared this nucleus's calculated couplings with measured ones.", "The gradients are those of the magnetic state, whose order, uneven filling of the orbitals or slight distortion can give a site a gradient or an asymmetry that the structure's symmetry forbids.", "The gradient at Ru depends on how its open d shell is filled, which spin–orbit coupling, left out here, can change. In our tests on four salts of Fe with nearly degenerate d orbitals, the splittings were mostly 1.6 to 3 times too large.", "The remaining notes are on the crystal's structure and ground state.", "Without a U, r²SCAN can turn an insulating oxide or halide with moments into a metal.", "r²SCAN can give a metal moments that are too large, or that the real one lacks, and can choose the wrong order."], "caution": "The crystal's structure or ground state is in some doubt; see the notes after the results.", "values": {"sites": {"Ru": {"isomer_shift_mm_per_s": 0.29, "quadrupole_coupling_mm_per_s": 0.15, "Vzz_1e21_V_per_m2": 1.97, "asymmetry": 0, "Vzz_axis": "along c", "contact_hyperfine_field_T": null}}}, "structure": {"cell": {"a": 5.275, "c": 5.131}, "sites": [["La", "1a", 0, 0, 0], ["Sc", "1d", "1/3", "2/3", 0.5], ["Ru", "1f", "2/3", "1/3", 0.5], ["O", "6l", 0.3784, 0.0246, 0.7118]], "relaxed_in": "r²SCAN", "starting_structure": "a calculated one from the Alexandria database"}, "ground_state": {"method": "r²SCAN", "program": "dft", "energy_above_hull_meV_per_atom": 78, "magnetic_order": "ferromagnetic"}, "notes_on_the_results": {"notes": ["At Ru the calculation gives a contact hyperfine field of −37.3 T, counted as positive along the crystal's net spin moment.", "By Löwdin's projections, Ru's d orbitals hold 5.87 electrons, and dxy + dx²−y² − (dxz + dyz)/2 − dz² is +0.04, with z along the axis of Vzz. These counts move charge from anions to cations, so they compare only between sites with like neighbours, and to about 0.03 electron. A positive imbalance makes Vzz more positive, but uneven p orbitals, which aren't counted, often outweigh it.", "The remaining notes are on the crystal's structure and ground state.", "The Ru ions lie on a symmetry axis and, by a rough count from the net moment, may have their d level partly filled. Uniform strains that split it led to no clearly lower state, but no run started from a Jahn–Teller distortion that alternates from ion to ion. So r²SCAN could have missed a gap that needs such a distortion, or an order of the orbitals or charges.", "The ground state leaves out spin–orbit coupling, which is strong on Ru, and can change or remove the moments, and with them the order and any gap."]}, "run_times": {"this_property": ["r²SCAN single point with electric field gradients, 2 runs (9 atoms, spin-polarised): 57 s (1,872 k-points) and 1.7 min (16×16×16 k-mesh) on 16 vCPUs (AMD EPYC).", "r²SCAN single point (9 atoms, 1,440 k-points, spin-polarised): 55 s on 16 vCPUs (AMD EPYC).", "Together these used 57 vCPU-minutes."]}}